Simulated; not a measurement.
{"material": "amorphous B₀.₆Hf₀.₄O₁.₇ on 4H-SiC", "family": "amorphous insulators on GaN and silicon carbide", "design": {"channel": "4H-SiC", "host": "B", "guest": "Hf", "share": 0.4, "nitrogen": 0}, "what": "band alignment of amorphous B₀.₆Hf₀.₄O₁.₇ on 4H-SiC(0001)", "method": "The line-up is the mean of 10 stacks in r²SCAN, and the insulator's edges are the median of 6 vibrating cells in dielectric-dependent PBE0. All were quenched with the learned potential PET-MAD. The channel's edges are HSE06's, with spin–orbit coupling. The code is our DFT code, but for the channel's lattice and spin–orbit shift and the permittivity, which are VASP's. The interfaces are abrupt, with no interlayer. A stack has a gap if r²SCAN gives it over 0.3 eV at its one k-point. The others are averaged in, and the barriers are unsound if they are the majority. The optical permittivity is from r²SCAN in VASP.", "check_against_measurements": {"summary": "Barriers for holes were compared with 18 photoemission values from three groups, mostly of simple oxides on GaN. A change of insulator within one group's values was 0.63 eV off, against 1.03 eV for predicting no change, but among the metal oxides alone it was hardly better than predicting no change. Barriers for electrons failed the same check (1.6 eV off, no better than no change), and oxynitrides, the interface's own dipole and the other properties are unchecked.", "properties": {"barrier for holes": {"bar": "missed, with an error in a change of 0.63 eV, where 0.5 was allowed and predicting no change gives 1.03", "least_change_taken_as_resolved": "0.65 eV"}}, "failed": {"barrier for electrons": "an error in a change of 1.63 eV, against a bar of 0.50 and 1.60 for predicting no change"}}, "known_limit": "Against 12 measured cases on GaN and SiC, ten of this method's conduction edges were within about 0.8 eV, as often high as low. MgO's was about 3 eV too low, and that of an oxide of Al and Ti 1.5 eV too high. So a change in the barrier for electrons between insulators was no better than predicting none.", "caveats": ["By our own rule, a cell is partly crystallised if its cations' strongest Bragg peak is over half a perfect crystal's. Glassy ones have 0.15 to 0.4 of it, and some lie between.", "The hybrid's gaps of these glasses can miss those of real films by about 2 eV either way. Silica's is 9.9 eV against a measured 8.9 (Afanas'ev and Stesmans, 2000), and MgO's barriers on GaN are 2.3 eV for holes and 0.1 for electrons, against a measured 1.2 and 2.8 (Supardan and colleagues, 2019)."], "percent_of_stacks_with_a_gap": 100.0, "channel_gap_ev": 3.137, "values": {"electron_barrier_ev": 1.904, "hole_barrier_ev": 2.846, "insulator_gap_ev": 7.887, "density_g_cm3": 4.866, "optical_permittivity": 2.815}, "standard_errors_of_sampling": {"electron_barrier_ev": 0.166, "hole_barrier_ev": 0.152, "insulator_gap_ev": 0.065, "density_g_cm3": 0.081, "optical_permittivity": 0.029}, "partly_crystallised_but_counted_with_the_rest": {"stacks": "0 of 10", "cells_of_the_glass": "0 of 6"}, "definitions": "The barrier for holes is the channel's valence edge less the insulator's, and that for electrons is the insulator's conduction edge less the channel's. By our own rule, the glass's valence edge passes over one filled level for every 20 anions, which in oxides usually puts it 0.2 to 0.7 eV under the highest, and with nitrogen can put it further. Its conduction edge passes over up to as many empty levels that are spread over fewer than ten atoms.", "run_times": ["r²SCAN and HSE06 on the channel's crystal in our DFT code (8 atoms): 8 s on 16 vCPUs (Intel Xeon).", "melt, quench and vibrations of the glass with PET-MAD, 6 runs (116 atoms): 936 to 1,379 s each on 4 vCPUs (Intel Xeon).", "r²SCAN relaxation of the glass in our DFT code, 6 runs (116 atoms): 225 to 926 s each on 16 vCPUs (AMD EPYC).", "levels of the glass in our DFT code, once with HSE06 and twice with dielectric-dependent PBE0, 6 runs (116 atoms): 407 to 708 s each on 16 vCPUs (AMD EPYC, Intel Xeon).", "melt and quench of the insulator on the channel with PET-MAD, 10 runs (288 atoms): 691 to 1,654 s each on 16 vCPUs (AMD EPYC, Intel Xeon).", "r²SCAN relaxation of the stack in our DFT code, 10 runs (384 atoms): 227 to 401 s each on 16 vCPUs (Intel Xeon)."]}